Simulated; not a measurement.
{"formula": "Ba3Bi2F12", "space_group": "P1", "property": "Bader charges", "method": {"name": "r²SCAN, with Bader's analysis of the density", "program": "our DFT code", "known_error": "In our tests on over 100 crystals, our DFT code's and VASP's mean charges of an element differed by 0.01 e in the median, and by about 0.3 e at most, in perchlorates, where our DFT code's match a calculation with all the electrons."}, "notes": ["Sites are numbered by element in the order of the structure's list, and are given only where an element's atoms differ by 0.05 e or more.", "A Bader charge is not an oxidation state: in a salt it's usually smaller, and in an alloy it also counts how the atoms share the space.", "Our own script averages the atoms' charges, and gives any maximum of the density on a bond between two like atoms of a non-metal or metalloid to those atoms.", "The values leave out spin–orbit coupling.", "The remaining notes are on the crystal's structure and ground state.", "Without spin–orbit coupling, the gap in r²SCAN of a compound of Pb, Bi or Po can be far wider than the real one, as it is in PbTe and Bi₂Te₃.", "With spin–orbit coupling a gap in r²SCAN is usually too narrow, so it needn't be nearer the real one than the gap without."], "structure": {"cell": {"a": 4.343, "b": 4.384, "c": 17.652, "alpha": 91.47, "beta": 94.93, "gamma": 119.2}, "sites": [["Ba", "1a", 0, 0, 0], ["Ba", "1a", 0.2251, 0.5906, 0.7953], ["Ba", "1a", 0.4513, 0.1849, 0.59], ["Bi", "1a", 0.7597, 0.9112, 0.4059], ["Bi", "1a", 0.8188, 0.4919, 0.2041], ["F", "1a", 0.041, 0.9208, 0.2901], ["F", "1a", 0.0337, 0.9763, 0.1468], ["F", "1a", 0.0159, 0.3897, 0.4735], ["F", "1a", 0.1464, 0.5386, 0.6455], ["F", "1a", 0.3069, 0.6449, 0.9506], ["F", "1a", 0.3222, 0.052, 0.4361], ["F", "1a", 0.3966, 0.6618, 0.2106], ["F", "1a", 0.5317, 0.2366, 0.7447], ["F", "1a", 0.6958, 0.3521, 0.059], ["F", "1a", 0.7839, 0.3122, 0.3302], ["F", "1a", 0.7475, 0.811, 0.537], ["F", "1a", 0.9195, 0.9452, 0.8479]], "relaxed_in": "r²SCAN", "starting_structure": "a calculated one from the Alexandria database"}, "values": {"mean_charges_e": {"Ba": 1.72, "Bi": 2.26, "F": -0.81}, "charges_of_unlike_sites_e": {"F1": -0.75, "F2": -0.78, "F3": -0.75, "F4": -0.86, "F5": -0.86, "F6": -0.77, "F7": -0.77, "F8": -0.86, "F9": -0.84, "F10": -0.77, "F11": -0.82, "F12": -0.86}, "mean_basin_volumes_Å3": {"Ba": 24.0, "Bi": 18.1, "F": 14.8}}, "ground_state": {"method": "r²SCAN", "program": "our DFT code", "energy_above_hull_meV_per_atom": 68, "magnetic_order": "none"}, "run_times": {"this_property": ["Our DFT code, r²SCAN single point with Bader charges (17 atoms, 180 k-points): 24 s on 16 vCPUs (AMD EPYC)."]}}